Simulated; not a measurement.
{"material": "amorphous SiO₂/largely crystalline HfO₂ with an oxide layer of 75% Yb and 25% Ti", "family": "dipole layers between amorphous silica and largely crystalline hafnia", "design": {"dopant": "Ti", "codopant": "Yb", "share": 75}, "added_cations_1e14_per_cm2": {"Ti": 1.81, "Yb": 5.44}, "method": "Learned potentials made this structure. NEP89 quenched the two films, and PET-MAD relaxed them, and then, with every mass set to 25 u, melted the middle of the stack at 5000 K, held it at 3200 K for 4.5 ps, cooled it to 1400 K in 9 ps and then to 100 K, and relaxed it. r²SCAN in VASP at 420 eV (PAW, Γ point, dipole correction) then relaxed it for up to 12 steps, towards 0.12 eV/Å. Atoms tagged 0 stayed where the potentials put them, and those tagged 2 moved as one body. A threshold shift is the vacuum step of a blank, which is the same stack with a layer of HfO₂, less this stack's. The learned potential is poor for open 4f shells, so it melted Lu in place of Yb, and only the DFT relaxation tells the two apart. There Yb is trivalent, with its 4f electrons held in the core, so their levels are left out of the gap. Our DFT code has no PAW file of Eu, Gd or Yb with 4f in the core, so VASP calculated these cells. The undoped ones are our DFT code's.", "check_against_measurements": "This method missed its check: for six elements, differences between mean shifts were 0.32 V off, where 0.25 was allowed and predicting no change gives 0.44. That supports a large change's direction, and not its size. The other quantities are unchecked. Measured with Ti alone, in other stacks: about +0.25 V for 1 nm of its oxide (Maeng et al., Applied Physics Letters 96, 082905, 2010). No measured shift was compared for Yb.", "limits": "There is no silicon channel, gate metal or fixed charge, and the layer was put at the interface by hand. The potentials have no explicit long-range electrostatics. PET-MAD's energies favour large dipoles more than r²SCAN's do, so it probably exaggerates differences between layers. The slab's free faces can set its gap. The melt's height is fixed by an assumed volume for each oxide, which the added thickness mostly repeats.", "note": "This is one small glass. Its step scatters from glass to glass by 0.6 to 1.2 V, depending on the layer, so only the mean of many is a prediction. A state's shares are of its weight inside VASP's PAW spheres, and another division would give other shares.", "zero_of_the_shifts": "The blank only adds HfO₂ to HfO₂, which should shift nothing, yet its vacuum step lies 0.26 ± 0.05 V from that of the stack with no layer, for an unknown cause. So the zero of these shifts is unsure by about that much, and those from the blank were mostly more negative than the measured ones. This layer's mean shift is negative from the blank and positive from the stack with no layer, so the calculation doesn't show which way it moves a threshold.", "threshold_shift_of_all_cells_V": {"mean": -0.137, "standard_error": 0.068, "cells": 126, "mean_from_the_stack_with_no_layer": 0.123}, "r2SCAN": {"vacuum_step_hafnia_less_silica_eV": -0.271, "slab_gap_eV": 3.132, "highest_filled_state_shares": {"Si": 0.0, "O": 0.93, "Hf": 0.07, "Yb": 0.0, "Ti": 0.0}, "lowest_empty_state_shares": {"Si": 0.0, "O": 0.08, "Hf": 0.06, "Yb": 0.02, "Ti": 0.84}, "threshold_shift_V": -0.35, "largest_force_left_eV_per_angstrom": 0.217, "dopants": {"Ti": {"effective_coordination_number": 5.16, "oxygen_bond_angstrom": 1.95, "share_of_its_oxygens_on_Si": 0.25, "share_of_its_oxygens_on_Hf": 0.67}, "Yb": {"effective_coordination_number": 5.34, "oxygen_bond_angstrom": 2.238, "share_of_its_oxygens_on_Si": 0.63, "share_of_its_oxygens_on_Hf": 0.41}}, "Si_O_Si_bridges": 39, "oxygens_on_one_Si": 18, "O_O_bonds": 0}, "structure_from_the_learned_potentials": {"cell_angstrom": [10.5, 10.5, 29.0], "elements": "Si O O Si Si O O O O Si O O O Si O Si O Si O O O O Si O Si Si Si Si O O Si O O O Si Si Si Si O O O O Si O O O Si O O O O O O O O Si O O O O O O O O O Si O Si O Si O Si O O O Hf O O Hf O Hf Hf Hf O O Hf Hf O Hf O O O Hf O Hf O O O O O Hf Hf O O Hf O Hf O O O O O O Hf Hf O O Hf O O O O O Hf O Hf O O O Hf O Hf O O O Hf Hf O O Hf O O O O Yb Yb Yb O O O Yb O Ti O O O Yb O O Ti O O O Yb O", "tags": "011110101110101011011100011100110011010010000101001111111101111000100001212211212121211222211211112122212211112111122122121122222212211212112121111111111111111111111", "positions_angstrom": [[6.169, 8.598, 8.434], [0.339, 10.446, 11.488], [9.84, 3.115, 9.846], [9.368, 10.063, 10.98], [8.233, 4.016, 13.753], [3.147, 6.063, 6.675], [2.951, 5.209, 10.875], [7.966, 6.501, 5.931], [5.566, 8.018, 9.822], [7.631, 9.573, 13.644], [9.221, 3.139, 14.691], [3.481, 0.656, 8.094], [6.843, 3.187, 13.64], [1.668, 5.991, 7.365], [6.504, 7.309, 12.254], [1.436, 3.488, 6.066], [2.554, 9.735, 12.819], [1.528, 0.461, 12.429], [7.749, 8.847, 8.625], [1.556, 4.454, 16.505], [4.917, 1.143, 10.13], [1.942, 7.459, 11.518], [9.06, 3.06, 6.411], [9.16, 4.525, 7.056], [2.323, 1.757, 8.282], [10.221, 3.934, 11.23], [2.433, 8.203, 17.02], [1.767, 6.222, 10.464], [2.502, 4.258, 5.052], [5.231, 5.897, 5.275], [8.645, 7.723, 9.368], [8.938, 4.402, 12.214], [0.892, 1.212, 8.804], [1.892, 6.64, 8.844], [6.299, 6.88, 10.759], [0.719, 5.74, 15.891], [6.396, 6.218, 6.418], [2.144, 8.148, 13.011], [6.425, 4.864, 7.356], [9.197, 1.808, 7.445], [8.039, 5.565, 14.239], [5.918, 7.503, 7.274], [6.14, 3.351, 6.779], [2.119, 2.193, 6.73], [5.834, 2.175, 7.848], [2.94, 2.746, 9.428], [3.899, 4.96, 5.702], [3.463, 7.758, 13.876], [10.445, 3.09, 5.471], [4.702, 3.563, 6.03], [0.664, 8.163, 13.7], [2.587, 1.365, 11.614], [0.325, 5.478, 10.846], [0.48, 5.47, 14.317], [5.496, 5.487, 10.542], [3.701, 2.061, 10.716], [4.444, 3.213, 11.594], [9.015, 0.62, 9.797], [7.493, 2.953, 5.896], [4.754, 5.131, 13.054], [7.819, 6.66, 10.248], [9.607, 8.535, 10.39], [0.835, 0.873, 13.831], [9.209, 6.753, 8.262], [0.376, 6.528, 6.444], [5.028, 0.92, 8.513], [8.217, 9.995, 12.133], [9.854, 1.72, 8.927], [5.696, 10.062, 8.013], [9.309, 6.097, 6.814], [1.32, 4.409, 7.425], [4.384, 4.856, 11.514], [7.308, 10.133, 22.13], [2.414, 9.535, 16.031], [2.054, 2.398, 23.895], [5.558, 3.769, 22.42], [3.893, 8.043, 17.728], [3.949, 4.792, 17.733], [3.81, 6.353, 23.523], [8.58, 8.302, 14.122], [2.058, 3.768, 22.422], [1.83, 0.494, 17.535], [9.057, 9.019, 22.423], [5.691, 3.562, 20.156], [5.56, 5.208, 23.946], [7.293, 2.094, 19.69], [1.944, 4.57, 18.71], [7.306, 7.607, 21.938], [0.31, 6.354, 23.523], [0.305, 7.606, 21.938], [9.058, 7.649, 23.896], [9.48, 8.79, 19.644], [0.65, 7.644, 19.756], [5.559, 10.458, 23.946], [3.403, 3.317, 16.314], [5.542, 1.085, 19.657], [7.562, 5.869, 18.176], [8.938, 3.57, 20.224], [2.055, 7.648, 23.898], [7.231, 8.692, 17.926], [2.057, 9.018, 22.424], [7.309, 6.354, 23.522], [3.802, 7.606, 21.939], [6.058, 9.284, 13.859], [0.308, 1.105, 23.52], [0.308, 10.132, 22.132], [0.067, 2.063, 19.937], [5.283, 6.239, 19.833], [3.62, 0.078, 18.483], [3.109, 3.548, 14.34], [0.304, 2.356, 21.936], [2.029, 3.441, 20.347], [7.41, 0.673, 17.948], [9.15, 4.576, 18.359], [5.616, 9.994, 18.272], [9.058, 10.457, 23.946], [3.801, 2.356, 21.937], [5.757, 4.865, 18.643], [0.309, 4.883, 22.133], [2.058, 10.457, 23.947], [0.213, 3.223, 18.303], [5.555, 2.399, 23.892], [1.605, 0.864, 19.649], [3.95, 7.658, 19.823], [2.06, 5.206, 23.948], [3.808, 1.105, 23.521], [9.055, 2.399, 23.892], [3.808, 4.882, 22.133], [5.555, 7.649, 23.894], [9.058, 3.77, 22.42], [10.299, 0.364, 17.254], [7.308, 1.106, 23.519], [3.807, 10.132, 22.133], [9.374, 8.637, 16.721], [0.052, 5.73, 19.196], [5.557, 9.02, 22.422], [3.552, 1.628, 19.877], [7.303, 2.358, 21.936], [5.302, 3.064, 15.738], [7.884, 7.203, 16.687], [9.059, 5.208, 23.946], [2.182, 8.728, 20.433], [7.309, 4.885, 22.13], [5.362, 9.027, 20.145], [0.874, 3.02, 14.303], [5.456, 6.956, 13.976], [6.992, 1.617, 15.963], [2.146, 1.738, 16.017], [3.023, 2.583, 18.231], [9.745, 5.784, 16.641], [9.532, 6.611, 13.122], [5.387, 0.2, 16.321], [4.913, 3.087, 13.793], [0.702, 3.166, 12.203], [1.758, 6.943, 16.253], [4.676, 1.369, 13.666], [10.194, 9.75, 15.089], [2.379, 6.328, 19.488], [8.172, 0.223, 14.71], [8.897, 9.792, 18.196], [7.398, 3.31, 18.033], [1.315, 8.703, 18.087], [6.175, 7.011, 15.89], [4.202, 10.059, 14.609], [8.996, 0.902, 19.82]]}, "structure_after_r2SCAN": {"cell_angstrom": [10.5, 10.5, 29.0], "elements": "Si O O Si Si O O O O Si O O O Si O Si O Si O O O O Si O Si Si Si Si O O Si O O O Si Si Si Si O O O O Si O O O Si O O O O O O O O Si O O O O O O O O O Si O Si O Si O Si O O O Hf O O Hf O Hf Hf Hf O O Hf Hf O Hf O O O Hf O Hf O O O O O Hf Hf O O Hf O Hf O O O O O O Hf Hf O O Hf O O O O O Hf O Hf O O O Hf O Hf O O O Hf Hf O O Hf O O O O Yb Yb Yb O O O Yb O Ti O O O Yb O O Ti O O O Yb O", "tags": "011110101110101011011100011100110011010010000101001111111101111000100001212211212121211222211211112122212211112111122122121122222212211212112121111111111111111111111", "positions_angstrom": [[6.169, 8.598, 8.434], [0.392, 10.378, 11.347], [9.801, 3.147, 9.746], [9.38, 10.03, 10.956], [8.243, 4.069, 13.575], [3.147, 6.063, 6.675], [2.86, 5.207, 10.925], [7.966, 6.501, 5.931], [5.55, 8.088, 9.832], [7.673, 9.556, 13.661], [9.233, 3.228, 14.558], [3.481, 0.656, 8.094], [6.908, 3.153, 13.495], [1.668, 5.991, 7.365], [6.504, 7.31, 12.233], [1.436, 3.488, 6.066], [2.586, 9.773, 12.707], [1.534, 0.469, 12.303], [7.749, 8.847, 8.625], [1.561, 4.561, 16.096], [4.932, 1.155, 10.122], [1.935, 7.519, 11.429], [9.06, 3.06, 6.411], [9.16, 4.525, 7.056], [2.323, 1.757, 8.282], [10.207, 3.972, 11.11], [2.42, 8.306, 16.619], [1.733, 6.248, 10.447], [2.502, 4.258, 5.052], [5.231, 5.897, 5.275], [8.612, 7.697, 9.362], [8.906, 4.405, 12.044], [0.892, 1.212, 8.804], [1.892, 6.64, 8.844], [6.249, 6.913, 10.738], [0.708, 5.838, 15.505], [6.396, 6.218, 6.418], [2.173, 8.185, 12.923], [6.425, 4.864, 7.356], [9.197, 1.808, 7.445], [7.978, 5.622, 13.99], [5.918, 7.503, 7.274], [6.14, 3.351, 6.779], [2.119, 2.193, 6.73], [5.834, 2.175, 7.848], [2.976, 2.788, 9.364], [3.899, 4.96, 5.702], [3.516, 7.76, 13.747], [10.445, 3.09, 5.471], [4.702, 3.563, 6.03], [0.659, 8.244, 13.554], [2.571, 1.41, 11.513], [0.271, 5.531, 10.75], [0.446, 5.542, 13.941], [5.378, 5.583, 10.446], [3.72, 2.098, 10.664], [4.478, 3.284, 11.468], [9.018, 0.6, 9.788], [7.493, 2.953, 5.896], [4.817, 5.183, 12.971], [7.74, 6.626, 10.179], [9.555, 8.46, 10.438], [0.766, 0.91, 13.646], [9.209, 6.753, 8.262], [0.376, 6.528, 6.444], [5.028, 0.92, 8.513], [8.26, 9.95, 12.141], [9.854, 1.72, 8.927], [5.696, 10.062, 8.013], [9.309, 6.097, 6.814], [1.32, 4.409, 7.425], [4.337, 4.919, 11.463], [7.389, 10.335, 21.668], [2.373, 9.671, 15.672], [2.135, 2.6, 23.434], [5.639, 3.971, 21.959], [3.893, 8.104, 17.241], [3.896, 4.905, 17.377], [3.891, 6.555, 23.062], [8.565, 8.253, 14.16], [2.138, 3.97, 21.961], [1.917, 0.631, 17.239], [9.138, 9.221, 21.961], [5.919, 3.884, 19.598], [5.641, 5.41, 23.485], [7.316, 2.353, 19.264], [2.002, 4.774, 18.351], [7.387, 7.809, 21.477], [0.391, 6.556, 23.062], [0.386, 7.808, 21.477], [9.138, 7.851, 23.434], [9.524, 8.98, 19.419], [0.694, 7.772, 19.374], [5.64, 10.66, 23.484], [3.399, 3.416, 16.016], [5.575, 1.324, 19.299], [7.819, 6.083, 18.074], [9.028, 3.73, 19.783], [2.136, 7.85, 23.436], [7.226, 8.874, 17.531], [2.138, 9.22, 21.963], [7.39, 6.556, 23.061], [3.883, 7.808, 21.478], [6.12, 9.185, 13.917], [0.389, 1.307, 23.059], [0.388, 10.334, 21.671], [0.112, 2.196, 19.522], [5.283, 6.475, 19.277], [3.665, 0.1, 18.2], [3.143, 3.547, 14.024], [0.385, 2.558, 21.475], [2.137, 3.586, 19.912], [7.451, 0.862, 17.646], [9.242, 4.663, 17.935], [5.697, 10.234, 17.941], [9.138, 10.659, 23.485], [3.882, 2.558, 21.475], [5.846, 5.22, 18.045], [0.39, 5.085, 21.672], [2.139, 10.659, 23.485], [0.323, 3.352, 17.911], [5.636, 2.601, 23.43], [1.645, 0.994, 19.301], [3.963, 7.901, 19.367], [2.141, 5.408, 23.486], [3.889, 1.307, 23.06], [9.136, 2.601, 23.43], [3.889, 5.084, 21.671], [5.636, 7.851, 23.433], [9.139, 3.972, 21.959], [10.385, 0.482, 16.994], [7.389, 1.308, 23.058], [3.888, 10.334, 21.671], [9.478, 8.697, 16.611], [0.176, 5.887, 18.687], [5.638, 9.222, 21.96], [3.582, 1.723, 19.534], [7.384, 2.56, 21.474], [5.296, 3.155, 15.486], [7.978, 7.292, 16.502], [9.14, 5.41, 23.485], [2.218, 8.912, 19.998], [7.39, 5.087, 21.669], [5.432, 9.202, 19.744], [0.895, 3.059, 14.124], [5.532, 6.894, 14.022], [7.117, 1.879, 15.692], [2.12, 1.853, 15.679], [3.093, 2.568, 17.834], [9.727, 5.905, 16.233], [9.467, 6.697, 12.878], [5.393, 0.446, 16.048], [4.952, 3.093, 13.574], [0.698, 3.175, 12.038], [1.703, 7.058, 15.884], [4.766, 1.361, 13.347], [10.291, 9.798, 14.993], [2.433, 6.491, 19.218], [8.231, 0.244, 14.644], [8.929, 9.962, 17.957], [7.554, 3.46, 17.473], [1.356, 8.814, 17.727], [6.21, 6.49, 16.032], [4.276, 10.156, 14.403], [9.026, 1.087, 19.44]]}, "run_times": ["melt and quench of 2 cells with the learned potential PET-MAD, 64 runs (165 atoms): 2,220 to 6,643 s each on 4 vCPUs (AMD EPYC, Intel Xeon).", "r²SCAN relaxation in VASP, 127 runs (165 atoms): 1,233 to 15,288 s each on 16 vCPUs (AMD EPYC, Intel Xeon).", "HSE06 single point in VASP, 4 runs (165 atoms): 1,239 to 1,842 s each on 16 vCPUs (AMD EPYC, Intel Xeon)."]}